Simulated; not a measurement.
{"formula": "IrPt2Cu", "space_group": "R-3m", "property": "optical response and colour of a metal", "method": {"name": "r²SCAN", "program": "dft", "known_error": "In our tests on 21 metals, its reflectance near 633 nm missed the measured one by 4 percentage points in the median, but by 19 to 28 in copper, TiN and AuAl₂, and in an earlier test by 38 in VN."}, "notes": ["The spectrum is that of independent particles, without local fields or spin–orbit coupling. The free electrons' damping isn't calculated, but taken as 0.1 eV. The transitions between bands are smeared by 0.1 eV, and their lifetimes, which would smooth peaks and dips, are left out.", "A reflectance is a flat surface's at normal incidence, and the colour is that of its mirror reflection in daylight. They and ε are means over polarisations. The film is free-standing and has that mean ε, and the sunlight is AM1.5G. The sphere is far smaller than the wavelength, and a value for a range is a mean over photon energy.", "r²SCAN puts the filled d bands of Cu too high, so any transitions from them begin too low, in a true metal by some tenths of an eV.", "The lowest plasmon is taken as the first energy at which ε₁ rises through zero with an ε₂ under 2, or under 5 if that zero is sharp."], "values": {"unscreened_plasma_energy_of_free_electrons_eV": 6.14, "least_unscreened_plasma_energy_over_polarisations_eV": 4.35, "polarisation_of_plasmon_and_onset": "across c", "lowest_plasmon_eV": null, "interband_onset_eV": null, "reflectance_percent": {"450 nm": 70, "550 nm": 71, "633 nm": 74, "650 nm": 75}, "permittivity_at_633_nm": {"ε1": -19, "ε2": 21}, "interband_ε2": {"0.5 eV": 200, "0.75 eV": 125, "1 eV": 75, "1.25 eV": 42, "1.5 eV": 28, "2 eV": 21, "3 eV": 12, "5 eV": 5.0}, "plasmonic_quality_−ε1/ε2_at_633_nm": 0.87, "colour_CIELAB": {"L*": 88, "a*": 1, "b*": 1, "C*": 2}, "sunlight_absorbed_by_an_opaque_piece_percent": 22, "daylight_through_a_10_nm_film_percent": 17, "width_of_hyperbolic_range_eV": 0.0, "absorption_of_a_small_sphere_in_water_um2_per_um3": {"400 to 700 nm": 11, "700 to 1350 nm": 1.9}, "mean_interband_ε2_from_800_to_2500_nm": 85}, "structure": {"cell": {"a": 2.734, "c": 26.293}, "sites": [["Ir", "3a", 0, 0, 0], ["Pt", "6c", 0, 0, 0.2472], ["Cu", "3b", 0, 0, 0.5]], "relaxed_in": "r²SCAN", "starting_structure": "a calculated one from the Alexandria database"}, "ground_state": {"method": "r²SCAN", "program": "dft", "energy_above_hull_meV_per_atom": 106, "magnetic_order": "none"}, "notes_on_the_results": {"notes": ["The free electrons' plasma energy is 6.14 eV (6.9 across c and 4.3 along c). The plasmon is given for light polarised across c, where the crystal conducts best. That polarisation's ε₁ first rises through zero at 6.62 eV, but with an ε₂ of 4.0 that is too damped to count as a plasmon. With such a loss a zero counts only if its width is under a fifth of its energy, and this one's width is 6.37 eV. That polarisation has no plasmon up to 24 eV.", "For light polarised across c, the ε₂ of the transitions between bands is already over 1 at 0.3 eV, the lowest energy that is looked at, so no onset is given.", "At 633 nm, depending on the polarisation, it reflects 75% across c and 72% along c, a contrast of 2 points by the unrounded values.", "The absorption of a small sphere of it in water has no strong, clear peak between 0.5 and 5 eV, but rises to 106 μm² per μm³ by 5 eV. The sphere's plasmon needs ε₁ near −3.5 and a small ε₂.", "From 7.33 eV to 7.54 eV, ε₁ is negative for one polarisation and positive for another. But to count as hyperbolic it has to be larger in size than ε₂ in both, and no such range is 0.05 eV wide. Within that stretch it comes nearest at 7.44 eV, where ε is 0.38 + 4.4i across c and −0.05 + 4.4i along c."]}, "run_times": {"this_property": ["r²SCAN single point with independent-particle optics (4 atoms, 1,024 k-points, 72 bands, k·p interpolation between the k-points): 72 s on 4 vCPUs (Intel Xeon)."]}}